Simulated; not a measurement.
{"series": "Si in place of B at the dislocations of BP", "what_changes": "the dislocation", "about": "These values are gathered from the members' own records, and the series may have further members that aren't given here. A pair of members is compared in the methods that have both. The methods disagree on it if two put it in opposite orders, each by more than any stated margin, and it's otherwise too close to tell if one is within that margin. Signs are counted likewise. A percentage is null where the mean size is within the margin. Agreement between methods doesn't show that they're right.", "quantities": [{"quantity": "the binding energy at the best place found, with the Fermi level at mid-gap unless a note says otherwise, in eV (positive for attraction)", "methods_and_checks": ["Plane-wave PAW DFT, on periodic arrays of dislocations 1 to 4 nm apart. r²SCAN relaxed the structures, and the other methods are single points. This kind of calculation missed its small check against measurements. In Si, r²SCAN binds neutral O 44% and neutral B 90% more strongly than measured, and neutral Au 53% more weakly, though measurements average over sites. A weaker check of sites, mostly against images of nitride alloys, passed with 9 of 10: in eight cases in GaN, AlN and diamond (four from one experiment) r²SCAN puts the solute on the observed side of the core, as its size alone would, and in GaN it picks the dislocation that gathers more Al, but not the one that gathers more Mg. Binding energies in other hosts, and the charge levels, are unchecked."], "members": [{"member": "30° Shockley partial (B core)", "note": "Its charge is +1 at the core and +1 in the perfect crystal. Its record lists doubts.", "r²SCAN": 1.08, "HSE06": 1.12, "dielectric-dependent r²SCAN hybrid": 1.1}, {"member": "30° Shockley partial (P core)", "note": "Its charge is +1 at the core and +1 in the perfect crystal. Its record lists doubts."}]}]}